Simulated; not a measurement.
{"formula": "Tl2HgSn3Br8", "space_group": "R3m", "property": "orbital make-up of the electronic states", "method": {"name": "r²SCAN+rVV10, with Löwdin's projections of the states", "program": "our DFT code", "known_error": "In our tests on 61 crystals, our DFT code and VASP agreed within 0.05 eV on a centre and 1 point on a share nine times in ten, but another choice of orbitals often changes a share by 10 to 60% of itself, and typically moves a centre by 0.1 eV, or by 0.3 for an early metal's d and 0.7 for a metal's p."}, "notes": ["Our DFT code projects the states on free atoms' orbitals, made orthogonal by Löwdin's method, and our own script averages over energy, so counts and shares are approximate.", "A shell's centre is the mean energy of the middle 80% of its filled states, over all its element's atoms, and its marks are the means around their 10% and 90% points. Its count includes its share of the bonds, so a formally empty shell has one too.", "Energies are from the valence-band top, and states are counted down to −17 eV. A shell may have gaps between its marks, so its centre is a mean and needn't be a level. Weight in a distant band can pull a mark far out, and the centre too.", "The shares of the highest filled and the lowest empty state are means over any states that are degenerate with them. Those within 0.3 eV can differ, since a flatter band nearby can outweigh that state.", "The rest of the states lies in shells that aren't named, such as most elements' outer s, or in no orbital, as between the atoms. Most metals' empty p shells aren't projected on, so their neighbours' counts and shares take in part of that weight.", "These states are calculated without spin–orbit coupling, which would split Br 4p, Hg 5d, Sn 5p and Tl 6p.", "The remaining notes are on the crystal's structure and ground state.", "Without spin–orbit coupling, the gap in r²SCAN+rVV10 of a halide of Tl or Pb is typically about 10% too narrow.", "With spin–orbit coupling a gap in r²SCAN+rVV10 is usually too narrow, so it needn't be nearer the real one than the gap without."], "values": {"filled_shells": {"Tl 6s": {"electrons_per_atom": 2.0, "centre_eV": -4.5, "lower_mark_eV": -5.4, "upper_mark_eV": -1.5}, "Tl 6p": {"electrons_per_atom": 0.8, "centre_eV": null, "lower_mark_eV": null, "upper_mark_eV": -1.2}, "Hg 5d": {"electrons_per_atom": 10.0, "centre_eV": -4.66, "lower_mark_eV": -4.7, "upper_mark_eV": -4.6}, "Sn 5s": {"electrons_per_atom": 2.0, "centre_eV": -5.31, "lower_mark_eV": -7.4, "upper_mark_eV": -0.6}, "Sn 5p": {"electrons_per_atom": 1.5, "centre_eV": null, "lower_mark_eV": null, "upper_mark_eV": -2.4}, "Br 4p": {"electrons_per_atom": 5.4, "centre_eV": -2.62, "lower_mark_eV": -4.6, "upper_mark_eV": -1.2}}, "shares_within_0.3_eV_of_the_valence_band_top_percent": {"Br 4p": 53, "Sn 5s": 18, "Tl 6s": 4, "Sn 5p": 3, "Tl 6p": 2, "the rest": 20}, "shares_within_0.3_eV_of_the_conduction_band_bottom_percent": {"Sn 5p": 44, "Tl 6p": 35, "Br 4p": 8, "the rest": 12}, "shares_of_the_highest_filled_state_percent": {"Br 4p": 52, "Sn 5s": 17, "Tl 6s": 6, "Sn 5p": 1, "the rest": 23}, "shares_of_the_lowest_empty_state_percent": {"Sn 5p": 73, "Tl 6p": 8, "Br 4p": 5, "the rest": 14}}, "structure": {"cell": {"a": 8.393, "c": 26.849}, "sites": [["Tl", "3a", 0, 0, 0], ["Tl", "3a", 0, 0, 0.3495], ["Hg", "3a", 0, 0, 0.6374], ["Sn", "9b", 0.1661, 0.8339, 0.8239], ["Br", "3a", 0, 0, 0.2261], ["Br", "3a", 0, 0, 0.7623], ["Br", "9b", 0.1612, 0.8388, 0.0819], ["Br", "9b", 0.1739, 0.8261, 0.5499]], "relaxed_in": "r²SCAN+rVV10", "starting_structure": "a calculated one from the Alexandria database"}, "ground_state": {"method": "r²SCAN+rVV10", "program": "our DFT code", "energy_above_hull_meV_per_atom": 138, "magnetic_order": "none"}, "notes_on_the_results": {"notes": ["Part of Tl 6p lies far down, among the s bands, which pull its lower mark down to −14.8 eV, and can pull its centre too, which comes out at −4.14 eV, so neither is given as a value.", "Part of Sn 5p lies far down, among the s bands, which pull its lower mark down to −14.4 eV, and can pull its centre too, which comes out at −4.55 eV, so neither is given as a value."]}, "run_times": {"this_property": ["Our DFT code, r²SCAN+rVV10 single point with density of states (14 atoms, 4×4×4 k-mesh, 8×8×8 k-mesh for the density of states): 2.1 min on 16 vCPUs (Intel Xeon)."]}}